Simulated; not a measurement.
{"formula": "Sr3Ir4Ga4", "space_group": "I-43m", "property": "electron–phonon coupling and superconductivity", "method": {"name": "Harmonic phonons and their coupling to the electrons by linear response in r²SCAN, without spin–orbit coupling, and then the isotropic Eliashberg equations, with an assumed μ* of 0.13, the conventional value (arXiv:cond-mat/9604124), which we take at the phonons' root mean square energy", "program": "dft", "known_error": "In our tests on 39 superconductors it gave 0.3 to 5.5 times the measured transition temperature, and typically 1.3 times, on 20 its λ was typically 1.5 times the value inferred from experiment, and a few metals that hardly superconduct, or don't, got transitions of up to 12 K."}, "notes": ["The mesh of phonons stands for a supercell 13 Å wide. The electrons' smearing of 0.4 eV, with which the phonons were calculated, can hide a weak charge-density wave. For the sums over the Fermi surface, the phonons and their coupling were interpolated onto a much denser mesh.", "Spin–orbit coupling is left out, which may matter with Ir.", "A transition temperature of zero means that none was found down to 0.1 K."], "caution": "Some of these results are doubtful; see the notes after them.", "structure": {"cell": {"a": 7.75}, "sites": [["Sr", "6b", 0, 0.5, 0.5], ["Ir", "8c", 0.1279, 0.1279, 0.1279], ["Ga", "8c", 0.3086, 0.3086, 0.3086]], "relaxed_in": "r²SCAN", "starting_structure": "a calculated one from the Materials Project"}, "values": {"electron_phonon_coupling_lambda": 0.35, "lambda_by_the_element_that_moves": {"Sr": 0.11, "Ir": 0.14, "Ga": 0.09}, "three_lowest_branches_share_of_lambda_percent": 18, "most_strongly_coupled_share_of_the_zone_that_gives_half_of_lambda_percent": 45, "superconducting_temperature_K": 0.0, "superconducting_temperature_at_other_mu_star_K": {"0.10": 0.19, "0.16": 0}, "superconducting_temperature_anisotropic_K": 0.0, "sommerfeld_coefficient_with_phonon_enhancement_mJ_per_K2_per_mol_of_formula_units": 15, "states_of_both_spins_at_fermi_level_per_eV_per_atom": 0.43, "plasma_energy_eV": 2.3, "root_mean_square_fermi_speed_1e6_m_per_s": 0.32, "coupling_weighted_logarithmic_mean_phonon_energy_meV": 11, "coupling_weighted_root_mean_square_phonon_energy_meV": 14, "lambda_times_mean_square_phonon_energy_meV2": 69, "phonon_energy_below_which_half_of_lambda_lies_meV": 12, "highest_phonon_energy_meV": 33}, "ground_state": {"method": "r²SCAN", "program": "dft", "energy_above_hull_meV_per_atom": 6, "magnetic_order": "none"}, "notes_on_the_results": {"notes": ["The density of states is averaged over much less than 0.1 eV, and a mean over that range differs from it.", "With an eighth of the points on the mesh for the Fermi surface, λ comes out 2% higher. The full mesh's density of states is within 3% of the converged one. The phonons' own mesh wasn't refined."]}, "run_times": {"this_property": ["r²SCAN single point, 2 runs (11 atoms): 7 s (4×4×4 k-mesh) and 24 s (8×8×8 k-mesh) on 4 vCPUs (AMD EPYC).", "r²SCAN relaxation (11 atoms, 6×6×6 k-mesh, 3 steps): 18 s on 4 vCPUs (AMD EPYC).", "r²SCAN DFPT electron–phonon coupling with its ground state, Boltzmann resistivity and Eliashberg equations (11 atoms, 4×4×4 k-mesh, 2×2×2 q-mesh, 12×12×12 fine k- and q-mesh): 37 min on 16 vCPUs (AMD EPYC).", "Together these used 9.8 vCPU-hours."]}}